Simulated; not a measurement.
{"formula": "Ba3PuTi2O9", "space_group": "P-3m1", "property": "orbital make-up of the electronic states", "method": {"name": "r²SCAN+U (U = 1 eV on Pu and 1.4 eV on Ti), with Löwdin's projections of the states", "program": "dft", "known_error": "We haven't tested it with a U on an f shell, and without a U another choice of orbitals often changes a share by 10 to 60% of itself, and typically moves a centre by 0.1 eV, or by 0.3 for an early metal's d and 0.7 for a metal's p."}, "notes": ["The DFT code projects the states on free atoms' orbitals, made orthogonal by Löwdin's method, and our own script averages over energy, so counts and shares are approximate.", "A shell's centre is the mean energy of the middle 80% of its filled states, over all its element's atoms, and its marks are the means around their 10% and 90% points. Its count includes its share of the bonds, so a formally empty shell has one too.", "What a shell has below the lowest energy that is counted, as in the 2s bands of N, O and F, is left out, so its count can be short.", "Energies are from the valence-band top, and states are counted down to −12 eV, or −17 for Ba 5p. A shell may have gaps between its marks, so its centre is a mean and needn't be a level. Weight in a distant band can pull a mark far out, and the centre too.", "The U lowers the filled states of the shell that it acts on and raises the empty ones, so these figures depend on its size.", "In reality the 5f states of Pu are much changed by spin–orbit coupling and by correlation, which are left out, so their figures are only a rough guide.", "The shares of the highest filled and the lowest empty state are means over any states that are degenerate with them. Those within 0.3 eV can differ, since a flatter band nearby can outweigh that state.", "The rest of the states lies in shells that aren't named, such as most elements' outer s, or in no orbital, as between the atoms. Most metals' empty p shells aren't projected on, so their neighbours' counts and shares take in part of that weight.", "The empty d shell of Ba is projected on for the shares, and not for the counts.", "The d shells of Ba and Pu are wide enough to take in part of the neighbours' states, so their weight in the filled states can be too high.", "These states are calculated without spin–orbit coupling, which would split Ba 5p.", "The remaining notes are on the crystal's structure and ground state.", "r²SCAN+U can choose the wrong magnetic order, or give one to a crystal that really has none."], "caution": "The crystal's structure or ground state is in some doubt; see the notes after the results.", "values": {"filled_shells": {"Ba 5p": {"electrons_per_atom": 5.9, "centre_eV": -11.27, "lower_mark_eV": -11.6, "upper_mark_eV": -10.0}, "Pu 6d": {"electrons_per_atom": 1.6, "centre_eV": -3.64, "lower_mark_eV": -8.6, "upper_mark_eV": -2.2}, "Pu 5f": {"electrons_per_atom": 4.8, "centre_eV": -1.24, "lower_mark_eV": -3.2, "upper_mark_eV": -0.1}, "Ti 3d": {"electrons_per_atom": 1.9, "centre_eV": -3.55, "lower_mark_eV": -4.5, "upper_mark_eV": -2.2}, "O 2p": {"electrons_per_atom": 5.0, "centre_eV": -2.6, "lower_mark_eV": -4.2, "upper_mark_eV": -1.1}}, "shares_within_0.3_eV_of_the_valence_band_top_percent": {"Pu 5f": 67, "O 2p": 28, "Ti 3d": 2, "Ba 5d": 1, "the rest": 2}, "shares_within_0.3_eV_of_the_conduction_band_bottom_percent": {"Pu 5f": 81, "Ti 3d": 8, "O 2p": 7, "Ba 5d": 1, "the rest": 2}, "shares_of_the_highest_filled_state_percent": {"Pu 5f": 70, "O 2p": 27, "Ti 3d": 1, "the rest": 2}, "shares_of_the_lowest_empty_state_percent": {"Pu 5f": 78, "Ti 3d": 13, "O 2p": 5, "Ba 5d": 1, "the rest": 2}}, "structure": {"cell": {"a": 5.819, "c": 7.216}, "sites": [["Ba", "1a", 0, 0, 0], ["Ba", "2d", "1/3", "2/3", 0.3179], ["Pu", "1b", 0, 0, 0.5], ["Ti", "2d", "1/3", "2/3", 0.8416], ["O", "3e", 0.5, 0, 0], ["O", "6i", 0.1756, 0.8244, 0.6833]], "relaxed_in": "r²SCAN+U (U = 1 eV on Pu and 1.4 eV on Ti)", "starting_structure": "a calculated one from the Alexandria database"}, "ground_state": {"method": "r²SCAN+U", "program": "dft", "energy_above_hull_meV_per_atom": 16, "magnetic_order": "antiferromagnetic", "kind_of_order_is_decided_in_this_method": false}, "notes_on_the_results": {"notes": ["The highest energy at which Ba 5p holds most of the states is −10.83 eV, and the next band begins 6.00 eV above that.", "The remaining notes are on the crystal's structure and ground state.", "The ground state's moments on plutonium are the spins alone, without the orbital moments that spin–orbit coupling brings. The real moments on plutonium, and their order, may be quite different, or they may vanish.", "The magnetic order is undecided, since the lowest states are too close to rank with confidence.", "The gap depends on the order: in r²SCAN+U and on the same k-points, another state, with a net moment of 4.0 μB per formula unit, has a gap that is 0.09 eV narrower.", "The electrons with a U may settle in several states, and this is the lowest that a search found in this cell."]}, "run_times": {"this_property": ["r²SCAN+U single point with density of states, 2 runs (30 atoms, 5×5×5 k-mesh, 11×11×11 k-mesh for the density of states, spin-polarised): 6.2 to 9.1 min each on 16 vCPUs (Intel Xeon).", "Of these, the runs added for the analysis of the shells (methods run: r²SCAN+U) used 2.4 vCPU-hours.", "Of these, the runs added for the analysis of the band edges (methods run: r²SCAN+U) used 99 vCPU-minutes.", "A calculation may also rest on runs that weren't added for it."]}}